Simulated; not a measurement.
{"formula": "Sr3LaCo2O8", "space_group": "Cm", "property": "a calculation that gave no result", "of": {"calculation": "magnetocrystalline anisotropy", "settings": {"functional": "r2SCAN", "self-consistent": false}}, "method": {"name": "magnetocrystalline anisotropy, for the crystal as relaxed in r²SCAN+U (U = 2.3 eV on Co)", "program": "dft"}, "notes": ["The remaining notes are on the crystal's structure and ground state.", "The crystal's structure is within 0.1 Å of space group Amm2.", "In our tests on oxides, the gap in r²SCAN with a U missed measured ones by 0.5 eV on average, and was about as often too wide as too narrow.", "r²SCAN+U can choose the wrong magnetic order, or give one to a crystal that really has none.", "With a U, an order of the d orbitals can distort a crystal far more than it really does."], "structure": {"cell": {"a": 12.52, "b": 5.41, "c": 5.368, "beta": 90.03}, "sites": [["Sr", "2a", 0, 0, 0], ["Sr", "2a", 0.2135, 0, 0.4996], ["Sr", "2a", 0.4974, 0, 0.4985], ["La", "2a", 0.7159, 0, 0.9978], ["Co", "2a", 0.3586, 0, 0.9995], ["Co", "2a", 0.8585, 0, 0.4996], ["O", "2a", 0.0116, 0, 0.4974], ["O", "2a", 0.1946, 0, 0.9984], ["O", "2a", 0.5277, 0, 0], ["O", "2a", 0.6997, 0, 0.5016], ["O", "4b", 0.3541, 0.256, 0.2484], ["O", "4b", 0.3556, 0.2558, 0.7499]], "relaxed_in": "r²SCAN+U (U = 2.3 eV on Co)", "starting_structure": "a calculated one from the Materials Project"}, "ground_state": {"method": "r²SCAN+U", "program": "dft", "energy_above_hull_meV_per_atom": 0, "magnetic_order": "antiferromagnetic", "kind_of_order_is_decided_in_this_method": false}, "notes_on_the_results": {"notes": ["The anisotropy is not settled, since the spins' response to spin–orbit coupling comes out unstable. An unstable response may be the method's fault, or the calculated collinear order may be no minimum.", "The remaining notes are on the crystal's structure and ground state.", "The crystal's relaxation began in space group Amm2 with 14 atoms in the primitive cell, and didn't keep that symmetry."]}, "run_times": {"this_calculation": ["r²SCAN single point with force-theorem magnetic anisotropy, with its SCF unconverged (28 atoms, 50 k-points, spin-polarised): 3.5 min on 16 vCPUs (AMD EPYC).", "r²SCAN single point with force-theorem magnetic anisotropy, stopped by an error, 2 runs (28 atoms, 50 k-points, spin-polarised): 10 to 13 min each on 16 vCPUs (AMD EPYC).", "Together these used 7.1 vCPU-hours."]}}